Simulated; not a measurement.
{"property": "binding energies and charge levels of a defect pair", "host": "zinc-blende ZnTe", "formula": "ZnTe", "space_group": "F-43m", "defect": "Al on a site of Zn next to an interstitial H", "symbol": "Al_Zn–H_i", "method": "The defects' values and the gaps are calculated by DFT, and not measured. The main ones are the hybrid HSE06's, with r²SCAN's beside them where those were obtained. The program is the DFT code, a plane-wave PAW code, at 420 eV, with one mean-value k-point in each supercell. In every functional the cell is held at r²SCAN's lattice, and the host's sites and the distances between them are r²SCAN's. At each charge r²SCAN relaxed many starts in the small cell (sites, bonds made or broken, spins and random moves), and the best of those in the main cell. HSE06 then relaxed the best few at the charges that might be stable, with further starts where a carrier might settle on one atom. Charged cells have Kumagai and Oba's correction (Phys. Rev. B 89, 195205), by our own code, with the static permittivity. Band edges are the perfect crystal's in the same functional, a hybrid's from a coarse mesh plus r²SCAN's change to a fine one, and they aren't shifted to the measured gap. As a check of the size, r²SCAN's lowest structures were relaxed again in the large cell. There is no spin–orbit coupling, dispersion term or vibrational energy. Each run's spin is collinear and fixed. Open shells with no net spin were tried only on dangling bonds in a covalent crystal, or where some moments had turned over by themselves. Holes on separate anions were mostly tried only with parallel spins, so their net spin is undecided.", "known_error": "Against 60 measured levels of pairs, most of them in Si and none a deep one in an oxide, this method's HSE06 missed by 0.09 eV on average and by at most 0.42, so close levels or spins may be in the wrong order, and 14 of the 60 came out metastable or at or beyond a band's edge. Against 18 measured binding energies HSE06 missed by 0.21 eV on average and by at most 0.74, nearly always binding too strongly. Other functionals' values weren't checked against measurements. Levels in wide-gap oxides and nitrides are probably less sure, since they move with the share of exact exchange. The large cell moved about 95% of r²SCAN's levels and bindings by 0.09 eV or less, though it tends to move a layered host's further. Searching 61 defects again, with three times the random moves, found a lower state in HSE06 for 5 of them, by 0.2 to 0.5 eV, and at 7 of 183 stable charges.", "definitions": "The two parts are nearest neighbours of their kinds of site, and an interstitial lies beside its partner or on an atom beside it. A binding energy is the separate parts' energy less the pair's, so it's positive where they attract. At a fixed charge the parts share it in the cheapest way that their counted states allow, which may leave a hole (h⁺) or an electron (e⁻) to the crystal. At a given Fermi level each has its own stable charge, and electrons come and go at that level. A neutral defect is the lowest of its neutral state and its charged ones with their carriers given to the crystal, at the band's edge or self-trapped. Each charge has the lowest sites, shape and spin that were found for it, so a level may join states on unlike sites. Levels are thermodynamic. Stable charges, structures and unlabelled values are HSE06's. A level at or just beyond an edge is of a localised state, and may lie inside the real gap, above all where HSE06's is too narrow. Another functional's values are for the same charges, from its own valence band, and may lie outside its own gap. They're left out where no such state was obtained in it, or its lowest isn't counted. A state isn't counted if a carrier has over 30% of its weight spread on the far half of the atoms, so shallow, hydrogen-like levels are missing, and such a donor or acceptor shows as charged across the gap. Nor is one in which the host breaks down at an extreme charge, by joining its anions with more holes than the parts bring or by further atoms leaving their sites, though most that have a milder charge's shape do count, as do most pairs with v_O at +2. Such states weren't searched in full. A state's energy is its cell's less the perfect cell's, with its electrons exchanged at the valence band's top and no reservoir for its atoms. Its nearest atoms are in Å from its middle. An atom's moment is the spin in its share of the cell, which can be a neighbour's dangling bond's. A small v is a vacancy.", "notes_with_values_in_HSE06_unless_they_name_another_method": [], "band_gap_eV": {"HSE06": 2.24, "r2SCAN": 1.79}, "binding_energies": {"at_fixed_charge": [{"reaction": "Al_Zn(+1) + H_i(+1) → Al_Zn–H_i(+2)", "binding_eV": {"HSE06": -0.42, "r2SCAN": -0.42, "r2SCAN_in_the_large_cell": -0.42}}, {"reaction": "Al_Zn(+1) + H_i(-1) → Al_Zn–H_i(0)", "binding_eV": {"HSE06": 0.99, "r2SCAN": 0.92, "r2SCAN_in_the_large_cell": 0.92}}], "by_fermi_level_in_HSE06": [{"fermi_level": "the valence band's top", "reaction": "Al_Zn(+1) + H_i(+1) → Al_Zn–H_i(+2)", "binding_eV": {"HSE06": -0.42}}, {"fermi_level": "mid-gap", "reaction": "Al_Zn(+1) + H_i(+1) + 2 e⁻ → Al_Zn–H_i(0)", "binding_eV": {"HSE06": 0.94}}, {"fermi_level": "the conduction band's bottom", "reaction": "Al_Zn(+1) + H_i(-1) → Al_Zn–H_i(0)", "binding_eV": {"HSE06": 0.99}}], "between_neutral_defects_in_HSE06": {"binding_eV": {"HSE06": 2.54}, "with_their_carriers_in_the_crystal": ["Al_Zn(+1)"]}}, "stable_charges_in_HSE06": [2, 0], "charge_transition_levels": [{"transition": "(+2/0)", "above_valence_band_eV": {"HSE06": 0.44, "r2SCAN": 0.15, "r2SCAN_in_the_large_cell": 0.16}, "below_conduction_band_in_HSE06_eV": 1.8}], "levels_of_metastable_charges_between": [{"transition": "(+2/+1)", "above_valence_band_eV": {"HSE06": 0.91, "r2SCAN": 0.57}, "below_conduction_band_in_HSE06_eV": 1.33}], "parts_alone": {"Al_Zn": {"stable_charges_in_HSE06": [1], "charge_transition_levels": [], "levels_at_or_just_beyond_an_edge_in_HSE06": [{"transition": "(+1/-1)", "above_valence_band_eV": {"HSE06": 2.27, "r2SCAN": 1.94, "r2SCAN_in_the_large_cell": 1.94}, "below_conduction_band_in_HSE06_eV": -0.03}]}, "H_i": {"stable_charges_in_HSE06": [1, -1], "charge_transition_levels": [{"transition": "(+1/-1)", "above_valence_band_eV": {"HSE06": 1.14, "r2SCAN": 0.82, "r2SCAN_in_the_large_cell": 0.82}, "below_conduction_band_in_HSE06_eV": 1.1}], "levels_of_metastable_charges_between": [{"transition": "(+1/0)", "above_valence_band_eV": {"HSE06": 1.6, "r2SCAN": 1.22, "r2SCAN_in_the_large_cell": 1.22}, "below_conduction_band_in_HSE06_eV": 0.64}, {"transition": "(0/-1)", "above_valence_band_eV": {"HSE06": 0.68, "r2SCAN": 0.42, "r2SCAN_in_the_large_cell": 0.42}, "below_conduction_band_in_HSE06_eV": 1.55}]}}, "states": [{"method": "HSE06", "charge": 2, "stable_for_fermi_levels_eV": [0.0, 0.44], "net_spin_μB": 0, "structure": "One Al lies on a 4-fold site of Zn, with 4 Te at 2.60 to 2.69 Å and 1 H at 3.27 Å. One H lies between the sites, with 1 Te at 1.67 Å. Those two atoms are 3.27 Å apart. Of the host's other atoms, these have drawn apart: Zn–Te from 2.65 to 3.78 Å.", "energy_eV": {"HSE06": 2765.415}, "of_which_Kumagai_Oba_correction_eV": 0.414, "nearest_atoms": ["Al -0.32 -1.15 -1.12", "H 0.32 1.15 1.12", "Te 1.48 0.27 0.29", "Zn -0.66 2.47 2.50", "Te 1.28 -2.60 -2.57", "Te -1.79 0.50 -2.52", "Te -1.79 -2.55 0.53", "Te -1.83 3.62 0.52", "Te -1.83 0.49 3.65", "Zn 2.93 2.17 -1.15", "Zn 2.92 -1.18 2.21", "Te 1.31 3.62 3.66"], "next_state_found": {"method": "HSE06", "higher_by_eV": {"HSE06": 0.45}, "net_spin_μB": 0, "structure": "One Al lies 0.62 Å from a 4-fold site of Zn, with 1 H at 1.98 Å and 3 Te at 2.57 Å. One H lies between the sites, with 1 Te at 1.70 Å and 1 Al at 1.98 Å. Those two atoms are 1.98 Å apart."}}, {"method": "HSE06", "charge": 1, "stable_for_fermi_levels_eV": null, "net_spin_μB": 1, "structure": "One Al lies 0.37 Å from a 4-fold site of Zn, with 1 H at 1.63 Å and 3 Te at 2.61 Å. One H lies between the sites, with 1 Al at 1.63 Å and 1 Te at 2.05 Å. Those two atoms are 1.63 Å apart. Its largest moments, in μB, are 0.50 on Te and 0.19 on H.", "energy_eV": {"HSE06": 2766.323}, "of_which_Kumagai_Oba_correction_eV": 0.102}, {"method": "HSE06", "charge": 0, "stable_for_fermi_levels_eV": [0.44, 2.24], "net_spin_μB": 0, "structure": "One Al lies 0.88 Å from a 4-fold site of Zn, with 1 H at 1.61 Å and 4 Te at 2.64 to 3.24 Å. One H lies between the sites, with 1 Al at 1.61 Å, 3 Zn at 2.70 Å and 6 Te at 3.10 to 3.15 Å. Those two atoms are 1.61 Å apart.", "energy_eV": {"HSE06": 2766.287}, "of_which_Kumagai_Oba_correction_eV": 0, "nearest_atoms": ["Al -0.46 0.46 -0.46", "H 0.46 -0.46 0.46", "Te -2.63 -0.60 0.60", "Te 0.60 2.63 0.60", "Te 0.60 -0.60 -2.63", "Zn 2.08 -2.08 -0.98", "Zn -0.98 -2.08 2.08", "Zn 2.08 0.98 2.08", "Te 3.61 -0.55 0.55", "Te 0.55 -3.62 0.55", "Te 0.55 -0.55 3.62", "Te -2.34 2.34 -2.33"]}], "search": {"charges_tried": [-2, -1, 0, 1, 2, 3, 4], "r2SCAN_relaxations_in_the_small_cell": 352, "r2SCAN_relaxations_in_the_main_cell": 36, "HSE06_relaxations": 8}, "host_crystal": {"lattice": "relaxed in r²SCAN", "primitive_cell_Å": ["3.0569 -3.0569 0.0000", "-3.0569 0.0000 -3.0569", "3.0569 3.0569 0.0000"], "atoms_Å": ["Zn 0.0000 0.0000 0.0000", "Te 1.5284 -1.5284 -1.5284"], "static_permittivity_in_r2SCAN_xx_yy_zz": [10.5, 10.5, 10.5], "supercells": {"small": {"atoms": 64, "nearest_image_Å": 12.2}, "main": {"atoms": 216, "nearest_image_Å": 18.3, "matrix": [[-3, -6, -3], [-3, 0, 3], [-3, 0, -3]], "k_point": [0.23, -0.23, -0.25]}, "large": {"atoms": 384, "nearest_image_Å": 24.5}}}, "run_times": ["search of many r²SCAN relaxations, four at a time, in the small cell, 11 runs (64 to 65 atoms): 1,551 to 3,458 s each on 16 vCPUs (AMD EPYC).", "r²SCAN relaxation, in the main cell, 37 runs: 6 to 24 s each on one H100.", "HSE06 band edges, in the primitive cell (2 atoms): 12 s on 32 vCPUs (AMD EPYC).", "r²SCAN band edges, in the primitive cell, 2 runs (2 atoms): 6 to 27 s each on 32 vCPUs (AMD EPYC).", "HSE06 relaxation, in the main cell, 9 runs: 19 to 85 s each on one H100.", "r²SCAN relaxation, in the large cell, 3 runs: 12 to 22 s each on one H100."]}